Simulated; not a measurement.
{"formula": "PrCoGa", "space_group": "Pnma", "property": "electric field gradients and quadrupole couplings", "method": {"name": "r²SCAN", "program": "our DFT code", "known_error": "In our tests on 74 crystals, none a known magnet or with a U, 83 quadrupole couplings lay typically 10% from the measured ones, but small ones can be far off, and in four salts with nearly degenerate d orbitals Fe's Mössbauer splittings were mostly 1.6 to 3 times too large."}, "notes": ["The gradients are for atoms at rest. Vzz is the tensor's principal value of largest size. A coupling is the size of eQVzz/h, for the isotope's tabulated quadrupole moment Q (Stone, IAEA, INDC(NDS)-0833, 2021).", "The gradients are those of the magnetic state, whose order, uneven filling of the orbitals or slight distortion can give a site a gradient or an asymmetry that the structure's symmetry forbids. Where it makes a site's atoms differ, the largest is given. An NQR line leaves out the hyperfine field of that order, which would split it.", "In our tests on five metals of lanthanides with 4f in the core, each relaxed in both codes, our DFT code's and VASP's gradients at atoms other than the lanthanide and Pt differed by up to a quarter, and small ones and their asymmetries by more.", "Any hyperfine field from the 4f moments of Pr is left out.", "The remaining notes are on the crystal's structure and ground state.", "Pr is calculated as trivalent, with its 4f electrons held in the core, so their moment and levels are left out. Its PAW file is pslibrary's, regenerated with an added f projector that was set by agreement with VASP.", "r²SCAN puts the magnetic metals Cr, Fe and Co too low in energy beside many of their compounds, so one that has been made can seem unstable, most of all where that element is among its competing phases.", "A non-collinear magnetic order, of which none was calculated, may be lower.", "r²SCAN can give a metal moments that are too large, or that the real one lacks, and can choose the wrong order."], "caution": "Some of these results are doubtful; see the notes after them.", "structure": {"cell": {"a": 7.616, "b": 4.611, "c": 6.777}, "sites": [["Pr", "4c", 0.0345, 0.25, 0.1832], ["Co", "4c", 0.3604, 0.25, 0.9298], ["Ga", "4c", 0.1862, 0.25, 0.6151]], "relaxed_in": "r²SCAN", "starting_structure": "a calculated one from the Materials Project"}, "values": {"sites": {"Pr": {"Vzz_1e21_V_per_m2": null}, "Co": {"Vzz_1e21_V_per_m2": -1.33, "asymmetry": 0.95, "isotope": "59Co", "quadrupole_coupling_size_MHz": 13.5, "highest_NQR_line_MHz": 2.62}, "Ga": {"Vzz_1e21_V_per_m2": -4.24, "asymmetry": 0.79, "Vzz_axis": "at 23° to its shortest bond (to Co)", "isotope": "69Ga", "quadrupole_coupling_size_MHz": 17.5, "highest_NQR_line_MHz": 9.63}}}, "ground_state": {"method": "r²SCAN", "program": "our DFT code", "energy_above_hull_meV_per_atom": 90, "magnetic_order_without_4f_moments": "antiferromagnetic"}, "notes_on_the_results": {"notes": ["In 10²¹ V/m², Vzz comes out as +9.04 (asymmetry 0.94) at Pr. That isn't given as a value, since the 4f electrons are frozen as a round shell, which leaves out their own gradient.", "By Löwdin's projections, Ga's p orbital along the axis of Vzz holds 0.88 electrons, and the two across it 0.83 each on average. These counts move charge from anions to cations, so they compare only between sites with like neighbours, and to about 0.03 electron. In our tests an imbalance of under 0.2 electron followed the gradient poorly.", "At Co, a coarser mesh of k-points may change the gradient by up to a quarter, or by 0.04 × 10²¹ V/m² where it is small.", "Where the asymmetry is near 1, Vzz's sign and axis say little.", "The remaining notes are on the crystal's structure and ground state.", "The crystal's relaxation moved far from the starting structure.", "Another structure of this formula, one from OQMD in space group P4/nmm, lies 41 meV per atom below the crystal.", "In its magnetic order, a distortion strains the crystal by up to 0.3% and shifts atoms by up to 0.03 Å, which is averaged out in the structure that is given."]}, "run_times": {"this_property": ["Our DFT code, r²SCAN single point with electric field gradients, 2 runs (24 atoms, spin-polarised): 1.8 min (200 k-points) and 2.8 min (420 k-points) on 16 vCPUs (AMD EPYC).", "Our DFT code, r²SCAN single point (24 atoms, 192 k-points, spin-polarised): 2.6 min on 16 vCPUs (AMD EPYC).", "Together these used 1.9 vCPU-hours."]}}